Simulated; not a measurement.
{"formula": "ScAlO3", "space_group": "Pnma", "property": "relaxed structure and ground state", "method": {"name": "AM05", "program": "VASP 6.6.1", "in_general": "The crystal is relaxed with density functional theory in VASP, a plane-wave PAW code, using AM05, a GGA functional, with spin. DFT starts from a learned potential's guess (PET-MAD or PET-OMat) where that lies near the starting structure, and from the starting structure too where the guess goes far. A few collinear magnetic orders are tried wherever a moment survives, and the relaxation keeps the starting symmetry unless such an order lowers it. All this is at 0 K, for perfectly ordered crystals, without zero-point energy, spin–orbit coupling, a Hubbard U or long-range dispersion forces. VASP gives the energies, forces and stresses, and our own optimiser moves the atoms and the cell, with the stress corrected for the finite cutoff."}, "values": {"volume_Å3_per_atom": 9.28, "density_g_per_cm3": 4.29, "band_gap_eV": 4.66, "least_direct_gap_eV": 4.83, "magnetic_order": "none"}, "structure": {"cell": {"a": 5.221, "b": 7.219, "c": 4.922}, "sites": [["Sc", "4c", 0.0701, 0.25, 0.4774], ["Al", "4a", 0, 0, 0], ["O", "4c", 0.4541, 0.25, 0.623], ["O", "8d", 0.1944, 0.5629, 0.6911]], "relaxed_in": "AM05", "starting_structure": "a measured one from the Crystallography Open Database", "before_relaxation": {"space_group": "Pnma", "cell": {"a": 5.231, "b": 7.2, "c": 4.936}, "sites": [["Sc", "4c", 0.0701, 0.25, 0.4794], ["Al", "4a", 0, 0, 0], ["O", "4c", 0.455, 0.25, 0.6201], ["O", "8d", 0.1941, 0.5611, 0.6909]]}}, "measured": ["Measured at 293 K: a = 5.231 Å, b = 7.200 Å and c = 4.936 Å (Yamanaka et al., Journal of Mineralogical and Petrological Sciences 95, 182, 2000; COD 1544886). The relaxed volume is 0.2% smaller. In the measured cell, the relaxed fractional coordinates put every atom within 0.02 Å of its measured place."], "notes_on_the_results": {"notes": ["Relaxed ScAlO₃: space group Pnma, 20 atoms in the primitive cell, 9.28 Å³ per atom, 4.29 g/cm³", "Neighbours: Sc has 8 O at 2.06 to 2.57 Å [1 more O at 3.02 Å]. Al has 6 O (2 at 1.88, 2 at 1.91 and 2 at 1.92 Å) [AlO₆ octahedron]. O1 has 2 Al at 1.92 Å and 2 Sc at 2.06 and 2.13 Å. O2 has 2 Al at 1.88 and 1.91 Å (142° apart) and 3 Sc (1 at 2.10, 1 at 2.31 and 1 at 2.57 Å). The shortest Sc–Al distance is 2.88 Å, Sc–Sc 3.44 Å and Al–Al 3.59 Å.", "Elemental O couldn't be calculated in AM05, so there is no formation energy.", "Magnetism: no moments survive from a start with parallel spins.", "Band gap (AM05): 4.66 eV, indirect, from Γ to a point near k = (0, 0, 0.43). The least direct gap is 4.83 eV, at Γ. Here k is in the reciprocal axes of the conventional cell."]}, "run_times": {"this_calculation": ["VASP, AM05 single point, 2 runs (20 atoms): 39 s (24 k-points, spin-polarised, light settings) and 70 s (96 k-points) on 32 vCPUs.", "The learned potential PET-OMat, finite-difference Hessian to precondition DFT's relaxation (20 atoms): 12 s on 4 vCPUs (Intel Xeon).", "VASP, AM05 relaxation (20 atoms, 24 k-points, 3 steps): 61 s on 32 vCPUs (Intel Xeon).", "VASP, AM05 single point with band energies (20 atoms, 72 k-points, bands at 120 k-points): 2.8 min on 32 vCPUs (AMD EPYC).", "Together these used 3.0 vCPU-hours."]}}